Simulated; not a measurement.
{"formula": "K3Sr2PaO6", "space_group": "C2/m", "property": "effective masses", "method": {"name": "r²SCAN without spin–orbit coupling or phonons, as the bare bands' conductivity masses, averaged over each edge's carriers at 300 K", "program": "The DFT code and BoltzTraP2 26.3.1"}, "notes": ["A carrier's mass is the harmonic mean over directions.", "The distance to the next band is the least at one k-point, among the states within 0.1 eV of the edge.", "In reality an actinide's 5f bands are much changed by spin–orbit coupling and by correlation, which are left out, so the figures for any edge that is made of them are only a rough guide.", "Coordinates of k are in the reciprocal axes of the conventional cell.", "The remaining notes are on the crystal's structure and ground state.", "Few compounds of Pa have been made, so a missing competing phase is likelier than usual.", "Where empty 5f levels set the gap, that in r²SCAN can be far narrower than a hybrid functional's, and we haven't tested it against measurement.", "With spin–orbit coupling a gap in r²SCAN is usually too narrow, so it needn't be nearer the real one than the gap without."], "caution": "Some of these results are doubtful; see the notes after them.", "values": {"electron_mass_mₑ": 16, "electron_masses_by_direction_mₑ": {"along b": 13, "at 2° from the normal to the bc plane": 17, "at 2° from c": 19}, "electron_density_of_states_mass_mₑ": 15, "effective_density_of_conduction_states_at_300_K_per_cm3": 1.4e+21, "conduction_bottom_at": "zone-boundary point k = (0, 1, 0.5)", "distance_to_the_next_conduction_band_eV": 0.56, "hole_mass_mₑ": 8.6, "hole_masses_by_direction_mₑ": {"at 16° from [10−1]": 6.4, "along b": 8.4, "at 13° from [101]": 14}, "hole_density_of_states_mass_mₑ": 15, "effective_density_of_valence_states_at_300_K_per_cm3": 1.5e+21, "valence_top_at": "zone-boundary point k = (0, 1, 0)", "distance_to_the_next_valence_band_eV": 0.0}, "structure": {"cell": {"a": 6.317, "b": 10.929, "c": 6.547, "beta": 108.88}, "sites": [["K", "2a", 0, 0, 0], ["K", "4g", 0, 0.3315, 0], ["Sr", "4h", 0, 0.1666, 0.5], ["Pa", "2d", 0, 0.5, 0.5], ["O", "4i", 0.271, 0, 0.6928], ["O", "8j", 0.2121, 0.3527, 0.6945]], "relaxed_in": "r²SCAN", "starting_structure": "a calculated one from the Alexandria database"}, "ground_state": {"method": "r²SCAN", "program": "dft", "energy_above_hull_meV_per_atom": 0, "magnetic_order": "none"}, "notes_on_the_results": {"notes": ["HSE06 puts the conduction bottom at Γ, so the electrons' masses may differ from these."], "on_the_method": {"known_error": "We have no test on bands as narrow as its electrons' and holes', whose masses depend strongly on the functional, and whose real carriers often hop as small polarons."}}, "run_times": {"this_property": ["r²SCAN single point with band energies, 5 runs (12 atoms, 45 k-points): from 5 s (bands at 87 k-points) to 19 s (bands at 320 k-points) on 16 vCPUs (AMD EPYC), summing to 68 s.", "BoltzTraP2, band interpolation and Boltzmann transport (12 atoms, 6 bands, 427 irreducible k-points): 7 s on 4 vCPUs (AMD EPYC).", "Together these used 19 vCPU-minutes."]}}